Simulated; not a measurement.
{"formula": "AgAlS2", "space_group": "I-42d", "property": "a calculation that gave no result", "of": "the paramagnet's gap, local moments and mass enhancement, from its d electrons' repulsion", "method": {"name": "DFT+DMFT, starting from the crystal as relaxed in r²SCAN", "program": "Quantum ESPRESSO 7.5", "settings": {"double_counting": "fixed", "bands": "pbesol", "kelvin": 600, "anion_u": true}, "in_general": "Dynamical mean-field theory solves open d shells' density–density repulsion by quantum Monte Carlo, without magnetic order, spin–orbit coupling or correlations between atoms. It starts from DFT, with a fixed U lowering anions' p levels. U is from linear response (±0.5 eV), and J 70% of the atom's. Gaps are mostly within 1 eV of measurement (Fe₂O₃'s is nearly doubled), γ within about threefold. Some Mott insulators stay metallic. This calculation starts from PBEsol's bands. In our tests its gaps on r²SCAN's and PBEsol's bands differed by up to about 0.8 eV, either way. On r²SCAN's its γ was lower in 9 of 10 metals, typically by 15%, and so further below measurement in 8. On r²SCAN's bands over a third of the high-spin oxides of Mn, Fe and Co didn't settle, and so got no values. On PBEsol's, the fluoride MnF₂'s gap is 2 to 4 eV too narrow. Quantum ESPRESSO gives the bands and U. TRIQS gives the orbitals and lattice sums, and w2dynamics the Monte Carlo, which TRIQS repeats. Our own scripts run the loop, fit the self-energy, and derive gaps, masses and γ."}, "notes": ["Its times may leave out other runs that it had begun."], "structure": {"cell": {"a": 5.732, "c": 10.34}, "sites": [["Ag", "4a", 0, 0, 0], ["Al", "4b", 0, 0, 0.5], ["S", "8d", 0.2953, 0.25, 0.125]], "relaxed_in": "r²SCAN", "starting_structure": "a measured one from the Crystallography Open Database"}, "notes_on_the_results": {"notes": ["In PBEsol without spin, the d shell of Ag has under 0.25 states in the nearest 1.5 eV of the filled bands or of the empty ones. That is this method's cut-off, so it finds no open shell to correlate."]}, "run_times": {"this_calculation": ["Quantum ESPRESSO, PBEsol ground state with its orbital projections (8 atoms): 21 s on 16 vCPUs (AMD EPYC)."]}}